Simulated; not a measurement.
{"formula": "LaCu2Au10", "space_group": "Fmmm", "property": "electric field gradients and quadrupole couplings", "method": {"name": "r²SCAN", "program": "dft", "known_error": "These runs use's own PAW data, which differ from the ground state's."}, "notes": ["The gradients are for atoms at rest. Vzz is the tensor's principal value of largest size. A coupling is the size of eQVzz/h, for the isotope's tabulated quadrupole moment Q (Stone, IAEA, INDC(NDS)-0833, 2021). A site's number counts its element's sites in the structure's order.", "Spin–orbit coupling is left out, which can move the gradients at and beside Au. In our tests it moved some heavy elements' by next to nothing, and Bi's in Bi₂Se₃ by over half."], "caution": "Some of these results are doubtful; see the notes after them.", "structure": {"cell": {"a": 5.433, "b": 13.031, "c": 13.404}, "sites": [["La", "4a", 0, 0, 0], ["Cu", "8e", 0.25, 0.25, 0], ["Au", "8d", 0.25, 0, 0.25], ["Au", "16m", 0, 0.1123, 0.3962], ["Au", "16m", 0, 0.1787, 0.1628]], "relaxed_in": "r²SCAN", "starting_structure": "a calculated one from the Alexandria database"}, "values": {"sites": {"La": {"Vzz_1e21_V_per_m2": 0.35, "asymmetry": 0.8, "isotope": "139La", "quadrupole_coupling_size_MHz": 1.75, "highest_NQR_line_MHz": 0.35}, "Cu": {"Vzz_1e21_V_per_m2": 3.2, "asymmetry": 0.33, "isotope": "63Cu", "quadrupole_coupling_size_MHz": 17.0, "highest_NQR_line_MHz": 8.67}, "Au1": {"Vzz_1e21_V_per_m2": -18.0, "asymmetry": 0.51, "Vzz_axis": "at 21° to its shortest bond (to Au)", "isotope": "197Au", "quadrupole_coupling_size_MHz": 238, "highest_NQR_line_MHz": 124}, "Au2": {"Vzz_1e21_V_per_m2": -18.6, "asymmetry": 0.11, "Vzz_axis": "at 32° to its shortest bond (to Cu)", "isotope": "197Au", "quadrupole_coupling_size_MHz": 245, "highest_NQR_line_MHz": 123}, "Au3": {"Vzz_1e21_V_per_m2": 17.3, "asymmetry": 0.53, "Vzz_axis": "towards a neighbouring Au", "isotope": "197Au", "quadrupole_coupling_size_MHz": 228, "highest_NQR_line_MHz": 119}}}, "ground_state": {"method": "r²SCAN", "program": "dft", "energy_above_hull_meV_per_atom": 9, "magnetic_order": "none"}, "notes_on_the_results": {"notes": ["By Löwdin's projections in the DFT code, Au1's d orbitals hold 9.73 electrons, and dxy + dx²−y² − (dxz + dyz)/2 − dz² is +0.03, with z along the axis of Vzz; Au2's d orbitals hold 9.73 electrons, and dxy + dx²−y² − (dxz + dyz)/2 − dz² is +0.02, with z along the axis of Vzz; Au3's d orbitals hold 9.77 electrons, and dxy + dx²−y² − (dxz + dyz)/2 − dz² is +0.03, with z along the axis of Vzz. These counts move charge from anions to cations, so they compare only between sites with like neighbours, and to about 0.03 electron. A positive imbalance makes Vzz more positive, but uneven p orbitals, which aren't counted, often outweigh it.", "The gradient at Au1, Au2 and Au3 is less sure than the known error says. Those of linear gold(I) were 11 to 38% too small, and those of square-planar gold(III) up to 1.9 mm/s off, most of all where the measured one is near zero.", "At La and Cu, a coarser mesh of k-points may change the gradient by up to a quarter, or by 0.04 × 10²¹ V/m² where it is small."]}, "run_times": {"this_property": ["r²SCAN single point with electric field gradients (13 atoms, 864 k-points): 2.2 min on 4 vCPUs (Intel Xeon).", "r²SCAN single point with electric field gradients on a coarser k-mesh as a check (13 atoms, 384 k-points): 1.8 min on 4 vCPUs (Intel Xeon).", "r²SCAN single point (13 atoms, 384 k-points): 23 s on 16 vCPUs (AMD EPYC).", "Together these used 22 vCPU-minutes."]}}